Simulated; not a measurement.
{"formula": "KLiIn2Br8", "space_group": "I-4m2", "property": "spin–orbit splittings at the band edges", "method": {"name": "r²SCAN with spin–orbit coupling", "program": "dft", "known_error": "In our tests on 11 semiconductors with no atom heavier than tellurium, r²SCAN's split-off energies were typically 5% under the measured ones (in Carrier and Wei, arXiv:cond-mat/0403409), while its gaps are usually too narrow, and its spin splittings have had only one test against measurement (Sakano et al., arXiv:1205.3005)."}, "notes": ["The bands, and so the gap, were made self-consistent with spin–orbit coupling, with no atom moved.", "The remaining notes are on the crystal's structure and ground state.", "The gap of a halide in r²SCAN+rVV10 is typically 25 to 35% too narrow, by our tests."], "caution": "The crystal's structure or ground state is in some doubt; see the notes after the results.", "structure": {"cell": {"a": 10.038, "c": 8.626}, "sites": [["K", "2a", 0, 0, 0], ["Li", "2c", 0, 0.5, 0.25], ["In", "2b", 0, 0, 0.5], ["In", "2d", 0, 0.5, 0.75], ["Br", "8i", 0.1991, 0, 0.6779], ["Br", "8i", 0.3136, 0, 0.0564]], "relaxed_in": "r²SCAN+rVV10", "starting_structure": "a calculated one from the Alexandria database"}, "values": {"r²SCAN_gap_without_the_coupling_eV": 3.31, "r²SCAN_gap_with_the_coupling_eV": 3.2, "valence_top_at": "Γ", "conduction_bottom_at": "Γ", "valence_spin_splitting_meV": 4, "valence_spin_splitting_coefficient_α_eV_Å": 0.05, "conduction_spin_splitting_meV": 0, "conduction_spin_splitting_coefficient_α_eV_Å": "under 0.05"}, "ground_state": {"method": "r²SCAN+rVV10", "program": "dft", "energy_above_hull_meV_per_atom": 112, "magnetic_order": "none"}, "notes_on_the_results": {"notes": ["Without the coupling, neither edge is a threefold level that lies clear of the other bands, so no split-off energy is given.", "Spins at the valence edge: the band's two branches lie 3.7 meV apart. The edge lies 0.037 Å⁻¹ from Γ, where time reversal makes them meet, and under 1 meV higher than the band there. Near Γ they part by 2αk, with a linear coefficient α of 0.05 eV Å across [0 0 1] and next to nothing along it. The spins turn the opposite way to k as k goes round the point, in Dresselhaus's pattern. Their component along any one axis makes up at most 50% of their squared length, with each direction of k weighted by its splitting squared. Rashba's pattern makes up 0% of the spins' squared length, with the same weights.", "Spins at the conduction edge: the band's two branches lie within 1 meV of each other. Near Γ they have no splitting that is linear in k, or one with a coefficient under 0.05 eV Å.", "The remaining notes are on the crystal's structure and ground state.", "The crystal's relaxation moved far from the starting structure.", "The crystal's strongest bonds, judged by their lengths, formed chains before its relaxation, and now form a three-dimensional network."]}, "run_times": {"this_property": ["r²SCAN single point, 2 runs (12 atoms): 5 s (3×3×3 k-mesh) and 7 s (5×5×5 k-mesh) on 4 vCPUs (AMD EPYC).", "r²SCAN single point with band energies, 2 runs (12 atoms, 3×3×3 k-mesh): 8 s (bands at 21 k-points) and 10 s (bands at 38 k-points) on 4 vCPUs (AMD EPYC).", "r²SCAN+SOC single point with band energies (12 atoms, 3×3×3 k-mesh, with a search for the band edges over many further k-points): 32 s on 16 vCPUs (Intel Xeon).", "Together these used 11 vCPU-minutes."]}}